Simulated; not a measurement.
{"formula": "La6Ir4Pd", "space_group": "I-42m", "property": "Mössbauer parameters", "of": {"nucleus": "193Ir"}, "method": {"name": "r²SCAN", "program": "dft", "known_error": "These runs use's own PAW data, which differ from the ground state's."}, "notes": ["Spin–orbit coupling is left out, which can move the gradients at and beside Ir. In our tests it moved some heavy elements' by next to nothing, and Bi's in Bi₂Se₃ by over half."], "structure": {"cell": {"a": 5.854, "c": 16.509}, "sites": [["La", "4c", 0, 0.5, 0], ["La", "8i", 0.2334, 0.2334, 0.3214], ["Ir", "8i", 0.2301, 0.2301, 0.1385], ["Pd", "2a", 0, 0, 0]], "relaxed_in": "r²SCAN", "starting_structure": "a calculated one from the Alexandria database"}, "values": {"sites": {"Ir": {"isomer_shift_mm_per_s": 2.61, "quadrupole_splitting_mm_per_s": -2.85, "Vzz_1e21_V_per_m2": -18.0, "asymmetry": 0.4, "Vzz_axis": "towards a neighbouring Pd"}}}, "ground_state": {"method": "r²SCAN", "program": "dft", "energy_above_hull_meV_per_atom": 80, "magnetic_order": "none"}, "notes_on_the_results": {"notes": ["The parameters are for atoms at rest. Velocities are for the γ ray of 73 keV. The splitting has the sign of eQVzz, for the ground level's tabulated quadrupole moment Q of +751 mb (Stone, IAEA, INDC(NDS)-0833, 2021).", "By Löwdin's projections in the DFT code, Ir's d orbitals hold 8.16 electrons, and dxy + dx²−y² − (dxz + dyz)/2 − dz² is +0.01, with z along the axis of Vzz. These counts move charge from anions to cations, so they compare only between sites with like neighbours, and to about 0.03 electron. A positive imbalance makes Vzz more positive, but uneven p orbitals, which aren't counted, often outweigh it.", "The isomer shift is against Ir metal, from the density at the nucleus by a straight line that is fitted to the measured shifts of 7 sites. So few sites make the known error itself unsure, and five of them are complex ions, which we calculated in salts of our own choice."]}, "run_times": {"this_property": ["r²SCAN single point with electric field gradients (11 atoms, 800 k-points): 4.1 min on 4 vCPUs (Intel Xeon).", "r²SCAN single point with electric field gradients on a coarser k-mesh as a check (11 atoms, 288 k-points): 93 s on 4 vCPUs (Intel Xeon).", "r²SCAN single point (11 atoms, 288 k-points): 61 s on 4 vCPUs (Intel Xeon).", "Together these used 27 vCPU-minutes."]}}